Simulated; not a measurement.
{"formula": "AgMnO3", "space_group": "Im-3", "property": "band gap", "method": {"name": "HSE06, without phonons or spin–orbit coupling", "program": "dft", "known_error": "In our tests HSE06 and r²SCAN disagreed on which magnets are half-metals, as on Co₂MnSi and Co₂FeSi, and we have no test of one spin's gap against measurement."}, "notes": ["HSE06 exaggerates a metal's splitting of the spins, and can make a half-metal of one that really has no such gap, or no moments.", "The calculation keeps the crystal's symmetry, so it could miss a gap that needs orbitals or charges to order, or atoms to pair.", "The remaining notes are on the crystal's structure and ground state.", "r²SCAN+U can choose the wrong magnetic order, or give one to a crystal that really has none."], "caution": "The crystal's structure or ground state is in some doubt; see the notes after the results.", "values": {"band_gap_eV": 0.0, "gap_of_one_spin_eV": 1.36, "sizes_of_the_largest_moments_within_atomic_spheres_μB": {"Mn": 3.17}}, "structure": {"cell": {"a": 7.454}, "sites": [["Ag", "2a", 0, 0, 0], ["Ag", "6b", 0, 0.5, 0.5], ["Mn", "8c", 0.25, 0.25, 0.25], ["O", "24g", 0, 0.1867, 0.3031]], "relaxed_in": "r²SCAN+U (U = 1.7 eV on Mn)", "starting_structure": "a calculated one from the Open Quantum Materials Database"}, "ground_state": {"method": "r²SCAN+U", "program": "dft", "energy_above_hull_meV_per_atom": 66, "band_gap_eV": 0.0, "magnetic_order": "ferromagnetic"}, "notes_on_the_results": {"notes": ["It is a half-metal in HSE06: the minority spin has a gap of 1.36 eV, with the Fermi level about 0.9 eV above the gap's lower edge.", "In r²SCAN+U it is a half-metal too.", "The remaining notes are on the crystal's structure and ground state.", "Another structure of this formula, one from the Materials Project in space group R-3, lies 9 meV per atom below the crystal.", "The crystal comes out as a metal with its U, which suits insulators: a U favours moments, and an order of charges or orbitals that would open a gap can be missed."]}, "run_times": {"this_property": ["HSE06 single point with band energies (20 atoms, 5×5×5 k-mesh, bands at 4 k-points, spin-polarised): 90 s on 16 vCPUs (AMD EPYC).", "HSE06 single point with band energies (20 atoms, 5×5×5 k-mesh, bands at 4 k-points, spin-polarised): 77 s on 32 vCPUs (AMD EPYC).", "PBEsol+U single point, 6 runs (20 atoms, 3×3×3 k-mesh, spin-polarised): 6 to 11 s each on 4 vCPUs (AMD EPYC), summing to 55 s.", "PBEsol+U search for the lowest filling of the orbitals (20 atoms, 3×3×3 k-mesh, spin-polarised, light settings): 2.1 min on 4 vCPUs (AMD EPYC).", "Together these used 77 vCPU-minutes."]}}